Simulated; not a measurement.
{"formula": "Zn2SeS", "space_group": "R3m", "property": "lattice thermal conductivity", "of": {"temperature_K": 300}, "method": {"name": "the phonons' Boltzmann equation with three-phonon, four-phonon and isotope scattering, and wave-like tunnelling between branches, on forces from r²SCAN", "program": "The DFT code, phono3py 4.13 and FourPhonon 1.3, with our own scripts for the force constants", "known_error": "In our test of r²SCAN near 300 K on 44 crystals that are bonded in three dimensions, it lay typically 13% above single crystals' measured values and 50% above polycrystals', and one in ten was off by a factor of 2."}, "notes": ["Se and S are ordered here on sites with like surroundings, over which a real sample may mix them at random. The conductivity is the ordered model's. Scattering by disorder is left out, so the disordered alloy's may be several times lower, above all where it mixes unlike masses.", "The conductivity is a mean over directions, for the perfect lattice as it is at 0 K, whether or not that survives to this temperature.", "The force constants were fitted to the forces in 150 randomly displaced supercells, with Born charges found by perturbation theory with r²SCAN.", "The strongest bonds set the cubic forces' share, which says little of a loosely held atom.", "The carriers' medians are weighted by the heat that each mode carries, and that of the free path needn't be the product of the other two. These medians follow whichever modes still carry the heat, so more scattering can raise them.", "Branches are counted from the lowest at each wavevector.", "The phonons' mesh has 3,249 wavevectors, and a listed mode's share of the heat is that of all its equivalent wavevectors together. The modes nearest Γ also stand for the longer waves that the mesh misses, so their shares, and those of the lowest frequencies, depend on the mesh.", "Tunnelling between branches is in the conductivity, and is left out of the shares of the heat and of the medians.", "The grains' walls are taken to scatter every phonon. The values by axis within one grain have the bulk crystal's tunnelling.", "An element's sites are numbered in the order in which the structure lists them.", "Wavevectors q are in the reciprocal axes of the conventional cell.", "The remaining notes are on the crystal's structure and ground state.", "The gap in r²SCAN is typically 20 to 30% too narrow, by our tests."], "structure": {"cell": {"a": 3.908, "c": 19.163}, "sites": [["Zn", "3a", 0, 0, 0], ["Zn", "3a", 0, 0, 0.4926], ["Se", "3a", 0, 0, 0.6207], ["S", "3a", 0, 0, 0.1216]], "relaxed_in": "r²SCAN", "starting_structure": "a calculated one from the Materials Project"}, "values": {"conductivity_W_per_m_K": 18, "conductivity_by_axis_W_per_m_K": {"a": 18, "b": 18, "c": 17}, "isotopically_pure_conductivity_W_per_m_K": 19, "conductivity_in_100_nm_grains_W_per_m_K": 6.9, "conductivity_by_axis_within_one_100_nm_grain_W_per_m_K": {"a": 7.3, "b": 7.3, "c": 6.2}, "frequency_below_which_heat_is_carried_in_100_nm_grains_cm-1": {"50%": 65, "90%": 119}, "percent_of_heat_by_the_lowest_three_branches_in_100_nm_grains": 70, "lattice_thermal_diffusivity_mm2_per_s": 9.7, "isochoric_heat_capacity_MJ_per_m3_K": 1.82, "heat_carriers": {"median_free_path_nm": 240, "median_speed_km_per_s": 2.6, "median_lifetime_ps": 86, "percent_of_heat_capacity_that_carries_half_the_heat": 0.73}, "frequency_below_which_heat_is_carried_cm-1": {"50%": 43, "90%": 90}, "percent_of_heat_by_frequency_cm-1": {"0 to 20": 12, "20 to 40": 35, "40 to 60": 24, "60 to 80": 16, "80 to 100": 6, "100 to 120": 3, "over 120": 4}, "percent_of_heat_by_branch": {"1": 32, "2": 30, "3": 23, "4": 5, "5": 8, "6": 1, "7 to 12": 0}, "modes_that_carry_the_most_heat": [{"branch": 2, "at": "q = (1/19, 0, 0)", "equivalent_wavevectors": 6, "frequency_cm-1": 14, "speed_km_per_s": 2.8, "lifetime_ps": 770, "percent_of_heat": 5.1}, {"branch": 3, "at": "q = (1/19, 0, 1/3)", "equivalent_wavevectors": 6, "frequency_cm-1": 36, "speed_km_per_s": 4.7, "lifetime_ps": 220, "percent_of_heat": 4.0}, {"branch": 3, "at": "q = (0, 1/19, 1/3)", "equivalent_wavevectors": 6, "frequency_cm-1": 39, "speed_km_per_s": 4.8, "lifetime_ps": 190, "percent_of_heat": 3.8}, {"branch": 3, "at": "q = (1/19, 0, 0)", "equivalent_wavevectors": 6, "frequency_cm-1": 27, "speed_km_per_s": 5.2, "lifetime_ps": 160, "percent_of_heat": 3.5}, {"branch": 3, "at": "q = (1/19, 1/19, 1/3)", "equivalent_wavevectors": 12, "frequency_cm-1": 51, "speed_km_per_s": 4.6, "lifetime_ps": 86, "percent_of_heat": 2.4}, {"branch": 1, "at": "q = (1/19, 0, 0)", "equivalent_wavevectors": 6, "frequency_cm-1": 13, "speed_km_per_s": 2.7, "lifetime_ps": 380, "percent_of_heat": 2.3}, {"branch": 3, "at": "q = (1/19, 1/19, 0)", "equivalent_wavevectors": 6, "frequency_cm-1": 44, "speed_km_per_s": 4.6, "lifetime_ps": 140, "percent_of_heat": 2.1}, {"branch": 1, "at": "q = (1/19, 0, 1/3)", "equivalent_wavevectors": 6, "frequency_cm-1": 21, "speed_km_per_s": 2.8, "lifetime_ps": 280, "percent_of_heat": 1.8}], "heat_capacity_weighted_anharmonic_linewidth_percent_of_frequency": 1.5, "cubic_forces_at_classical_thermal_displacements_percent_of_harmonic": 20, "four_phonon_percent_of_heat_carrying_phonons_scattering": 13, "tunnelling_percent_of_conductivity": 1}, "ground_state": {"method": "r²SCAN", "program": "dft", "energy_above_hull_meV_per_atom": 13, "magnetic_order": "none"}, "notes_on_the_results": {"notes": ["The conductivity would be 16% higher without four-phonon scattering, and 1% lower in the relaxation-time approximation.", "Our own correction for the longest sound waves, which phono3py's mesh samples poorly, gives 12% of the conductivity.", "By the fitted force constants, the lowest optical mode at Γ is 63 cm⁻¹, moving the atoms mostly perpendicular to c, with 66% of its kinetic energy on Zn (45% on Zn2 and 21% on Zn1), 19% on Se and 15% on S; and the lowest mode of the waves that double the cell, at q = (0, 0, 3/2), is 46 cm⁻¹, moving the atoms mostly perpendicular to c, with 50% of its kinetic energy on Zn (48% on Zn1) and 49% on Se.", "A separate calculation of its harmonic spectrum, by frozen waves, found no imaginary mode at its own wavevectors."]}, "run_times": {"this_property": ["Drawing of randomly displaced supercells: 1 s on 4 vCPUs (AMD EPYC).", "r²SCAN single point, 18 runs: from 10 s (32 atoms, 18 k-points) to 21 s (32 atoms, 24 k-points) on 16 vCPUs (AMD EPYC), summing to 4.0 min.", "r²SCAN single point, 136 runs: from 9 s (16 atoms, 20 k-points) to 43 s (32 atoms, 12 k-points) on 4 vCPUs, summing to 50 min.", "r²SCAN DFPT permittivity and Born charges with their ground state (4 atoms, 196 k-points, further k-points of its own for the field's response): 28 s on 4 vCPUs (AMD EPYC).", "phono3py and FourPhonon, phonon Boltzmann transport with three-phonon scattering and randomly sampled four-phonon processes, after a fit of force constants to given forces (4 atoms, 3,249 three-phonon q-points): 2.5 min on 16 vCPUs (Intel Xeon).", "Together these used 5.1 vCPU-hours."]}}